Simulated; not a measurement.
{"formula": "Ca3(PO4)2", "space_group": "R-3m", "property": "point defect", "of": {"defect": "interstitial O"}, "method": {"name": "HSE06 supercell at one k-point, with the atoms held where r²SCAN left them after a search in PBEsol, and corrected for its size", "program": "VASP 6.6.1, with our DFT code for the band gap and the permittivities, and pydefect 0.10.1 for the correction"}, "notes": ["Charges from +2 to −2 were calculated, in a supercell of 78 atoms whose images lie 10.1 Å apart. There, at one mean-value k-point, away from Γ, VASP relaxed 16 defect structures with PBEsol, and then, with r²SCAN, the best at each charge that the defect held. A relaxation stops, often at its first step in the second functional, once it is predicted to gain under 4 meV more in the first or 8 meV in the second, and that gain is counted. One that runs out of steps may have up to 50 meV left. The size correction (after Kumagai and Oba) uses a static permittivity of 9 to 35 by axis.", "Each charge's spin was chosen at a k-point that splits degenerate levels, and in PBEsol unless another came close there, so a higher one may be the true one. Only its likeliest places were calculated, so a lower one may have been missed. Only the nearest neighbours are listed, so longer bonds may be left out.", "The remaining notes are on the crystal's structure and ground state.", "The measured crystal that matches it was made under high pressure, and may be only metastable at normal pressure.", "A real form can lie above another if it is made at high pressure or temperature. DFT can also misrank two forms, as r²SCAN puts rutile above anatase, and hcp Co above bcc.", "The gap in r²SCAN is typically 20 to 30% too narrow, by our tests."], "caution": "Some of these results are doubtful; see the notes after them.", "structure": {"cell": {"a": 5.245, "c": 18.638}, "sites": [["Ca", "3a", 0, 0, 0], ["Ca", "6c", 0, 0, 0.2032], ["P", "6c", 0, 0, 0.4051], ["O", "6c", 0, 0, 0.3233], ["O", "18h", 0.1602, 0.8398, 0.567]], "relaxed_in": "r²SCAN", "starting_structure": "a measured one from the Crystallography Open Database"}, "values": {"host_band_gap_eV": 7.48, "stable_charges": [1, 0, -2], "further_charges_may_be_stable": true, "transition_levels": [{"charges": "+1/0", "above_valence_band_eV": 1.2, "below_conduction_band_eV": 6.29}, {"charges": "0/-2", "above_valence_band_eV": 3.17, "below_conduction_band_eV": 4.32}]}, "ground_state": {"method": "r²SCAN", "program": "our DFT code", "energy_above_hull_meV_per_atom": 15, "magnetic_order": "none"}, "notes_on_the_results": {"notes": ["VASP then ran HSE06 on five of the defect's structures and on the perfect cell, with the atoms held. Those are the states that were stable in r²SCAN or might become so, and the hybrid hasn't tested any other charge. The valence-band top is the perfect cell's highest level, moved by r²SCAN's step from its k-point to the true top, and the gap of 7.5 eV is HSE06's by our DFT code.", "The study in r²SCAN has these doubts. At a charge of +2, but for the move of the valence-band top to HSE06's, holes are bound hardly more deeply than in the perfect crystal, if at all, and may lie on the host. So that charge isn't counted. Whether a charge more positive than +1 is stable isn't known, since that turns on an energy that this method can't give. The hybrid ran only on its structures, so a level beside a charge of +2 isn't settled here either.", "As the Fermi level rises through the gap, the defect's charge goes from +1 to 0, then −2. (+1/0) lies 1.20 eV above the valence-band top and 6.29 eV below the conduction-band bottom. (0/−2) lies 3.17 eV above the valence-band top and 4.32 eV below the conduction-band bottom. It takes more than one electron at once (negative U), and there the charge −1 lies 0.45 eV higher.", "Counting from the valence-band top, the study from r²SCAN's energies, in the same gap, has (+2/+1) at 0.30 eV; (+1/0) at 1.35 eV; (0/−2) at 3.11 eV. Not all of that study's levels are settled.", "At a charge of −2, it has 1 P at 1.70 Å and 4 Ca at 2.42 to 2.53 Å, and 2 O atoms have moved 0.8 to 0.9 Å away from it. At a charge of 0, it has 1 O at 1.48 Å. At a charge of +1, with one unpaired electron and 60% of the atoms' spin on one O, it has 1 O at 1.36 Å.", "At a charge of +2, HSE06 leaves a force of 1.6 eV/Å, net of any in the perfect cell, on an atom of a localised state that misses being stable by 0.29 eV, so that state might gain up to some tenths of an eV by relaxing.", "HSE06 often makes so wide a gap too narrow, by a few tenths of an eV or, in the widest, by over 2 eV, so levels may lie further from one edge or both than is given, and one just inside the true gap may be missed.", "The remaining notes are on the crystal's structure and ground state.", "The crystal lies 15 meV per atom above another structure of this formula, one from the Materials Project in space group R3."], "on_the_method": {"known_error": "This sort of defect wasn't checked systematically, but donors' levels deeper than 0.1 eV were 0.3 eV from measured ones on average, and anion vacancies' 0.5 eV."}}, "run_times": {"this_property": ["Our DFT code, r²SCAN single point (13 atoms, 108 k-points): 6 s on 4 vCPUs (Intel Xeon).", "Our DFT code, HSE06 single point with band energies (13 atoms, 36 k-points, bands at 1 k-point): 14 s on 16 vCPUs (AMD EPYC).", "Our DFT code, r²SCAN single point with band energies (13 atoms, 196 k-points, bands at 4 k-points): 7 s on 4 vCPUs (Intel Xeon).", "Our DFT code, r²SCAN DFPT Γ-point phonons, permittivity and Born charges with their ground state (13 atoms, 108 k-points, further k-points of its own for the field's response): 18 s on 16 vCPUs (AMD EPYC).", "pydefect, finite-size charge corrections, 19 runs: 2 to 3 s each on 4 vCPUs, summing to 40 s.", "Its runs, timed or not, include those on the perfect crystal, and the semilocal search for the defect's structures."]}}